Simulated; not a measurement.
{"formula": "K2TeF6", "space_group": "P31c", "property": "relaxed structure and formation energy", "method": {"name": "r²SCAN", "program": "dft", "known_error": "On oxides and halides in our tests, it missed measured formation enthalpies by 0.07 eV per atom and volumes by 1% on average. Its competing phases and elements may have used any of our builds. Put on one zero, their energies agreed within 0.13 meV per atom in nine of ten, but about one magnetic run in fifty ended in another state."}, "notes": ["A learned potential took the relaxation's first steps, and DFT finished it. No distortion of lower symmetry was looked for, except any that an order of spins or orbitals brings, so the crystal may be unstable against one.", "The values with spin–orbit coupling rest on a further run, with no atom moved. All the others leave it out.", "The hull is built from a list of measured and predicted phases of these elements, in the same method. Most of those were relaxed by a learned potential and then loosely by DFT, which in a few left the potential's cell as it was.", "A label such as K1 counts that element's sites, in the structure's order.", "The formation energy is relative to bcc K, trigonal Te and F₂ molecules.", "The gap of a halide in r²SCAN is typically 25 to 35% too narrow, by our tests.", "With spin–orbit coupling a gap in r²SCAN is usually too narrow, so it needn't be nearer the real one than the gap without."], "structure": {"cell": {"a": 6.515, "c": 8.01}, "sites": [["K", "2a", 0, 0, 0], ["K", "2b", "1/3", "2/3", 0.2285], ["Te", "2b", "1/3", "2/3", 0.6941], ["F", "6c", 0.0599, 0.3119, 0.7545], ["F", "6c", 0.0845, 0.6111, 0.5318]], "relaxed_in": "r²SCAN", "before_relaxation": {"source": "a guess, made by putting other elements into another crystal's structure, and relaxing or resizing it with learned potentials", "space_group": "P31c", "cell": {"a": 6.464, "c": 8.153}, "sites": [["K", "2a", 0, 0, 0], ["K", "2b", "1/3", "2/3", 0.2337], ["Te", "2b", "1/3", "2/3", 0.6942], ["F", "6c", 0.0599, 0.3102, 0.7568], ["F", "6c", 0.0803, 0.6082, 0.5334]]}}, "values": {"formation_energy_eV_per_atom": -2.663, "energy_above_hull_meV_per_atom": 0, "cohesive_energy_eV_per_atom": 3.69, "band_gap_eV": 5.06, "gap_is_direct": false, "least_direct_gap_eV": 5.08, "density_g_per_cm3": 3.61, "volume_Å3_per_atom": 16.36, "magnetic_order": "none", "formation_energy_with_spin_orbit_eV_per_atom": -2.654, "band_gap_with_spin_orbit_eV": 4.94, "least_direct_gap_with_spin_orbit_eV": 4.97, "dimensions_of_bonding": 3, "is_polar": true, "nearest_neighbours_Å": {"Te–F": 1.97, "K–F": 2.64}, "neighbours": {"K1": "9 F (3 at 2.71, 3 at 2.76 and 3 at 2.86 Å)", "K2": "9 F (3 at 2.64, 3 at 2.84 and 3 at 2.87 Å)", "Te": "6 F (3 at 1.97 and 3 at 2.15 Å)", "F1": "1 Te at 2.15 Å and 3 K (1 at 2.64, 1 at 2.71 and 1 at 2.76 Å)", "F2": "1 Te at 1.97 Å and 3 K (1 at 2.84, 1 at 2.86 and 1 at 2.87 Å)"}, "lowest_mixture_of_other_formulas": [{"formula": "KTeF5", "space_group": "Pbcm", "share_of_atoms": 0.778, "formation_energy_eV_per_atom": -2.576, "structure_is_from": "the Materials Project"}, {"formula": "KF", "space_group": "Fm-3m", "share_of_atoms": 0.222, "formation_energy_eV_per_atom": -2.929, "structure_is_from": "the Materials Project"}], "energy_above_that_mixture_meV_per_atom": -9}, "notes_on_the_results": {"notes": ["Learned potentials relaxed some other structures of this formula and put them higher, and DFT didn't calculate them. The nearest is in space group P4_2/mnm, and is estimated to lie about 80 meV per atom higher.", "The relaxed crystal is itself among the listed phases, one built by analogy with a form of K₂GeF₆.", "No moments survive from a start with parallel spins.", "The band gap is indirect, from a point near k = (0.24, 0.19, 0) to Γ. The least direct gap lies at Γ. Here k is in the reciprocal axes of the conventional cell."]}, "run_times": {"relaxation_and_ground_state": ["The learned potential PET-MAD, first guess at the structure, which DFT may not use (18 atoms): 15 s on 4 vCPUs (AMD EPYC).", "r²SCAN single point, 3 runs (18 atoms): from 13 s (3×3×3 k-mesh) to 25 s (150 k-points) on 4 vCPUs (Intel Xeon), summing to 58 s.", "r²SCAN relaxation (18 atoms, 48 k-points, 6 steps): 20 s on 4 vCPUs (Intel Xeon).", "r²SCAN single point with band energies (18 atoms, 48 k-points, bands at 51 k-points): 11 s on 16 vCPUs (Intel Xeon).", "r²SCAN single point with band energies (18 atoms, 48 k-points, bands at 24 k-points): 38 s on 4 vCPUs (Intel Xeon).", "r²SCAN+SOC single point with band energies, 2 runs (18 atoms, 3×3×3 k-mesh): 12 s (with a search for the band edges over many further k-points) and 13 s (bands at 11 k-points) on 16 vCPUs (AMD EPYC).", "Together these used 18 vCPU-minutes."]}}